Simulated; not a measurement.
{"formula": "C14H16CdN2O6", "space_group": "P2_1/c", "property": "orbital make-up of the electronic states", "method": {"name": "r²SCAN+rVV10, with Löwdin's projections of the states", "program": "our DFT code", "known_error": "In our tests on 61 crystals, our DFT code and VASP agreed within 0.05 eV on a centre and 1 point on a share nine times in ten, but another choice of orbitals often changes a share by 10 to 60% of itself, and typically moves a centre by 0.1 eV, or by 0.3 for an early metal's d and 0.7 for a metal's p."}, "notes": ["Our DFT code projects the states on free atoms' orbitals, made orthogonal by Löwdin's method, and our own script averages over energy, so counts and shares are approximate.", "A shell's centre is the mean energy of the middle 80% of its filled states, over all its element's atoms, and its marks are the means around their 10% and 90% points. Its count includes its share of the bonds, so a formally empty shell has one too.", "What a shell has below the lowest energy that is counted, as in the 2s bands of N, O and F, is left out, so its count can be short.", "In our tests against measurement (in arXiv:1505.05245 and arXiv:2007.11150), r²SCAN put the d states of Zn and Cd 1.6 to 3.2 eV too high.", "Energies are from the valence-band top, and states are counted down to −12 eV, or −17 for Cd 4d. A shell may have gaps between its marks, so its centre is a mean and needn't be a level. Weight in a distant band can pull a mark far out, and the centre too.", "The shares of the highest filled and the lowest empty state are means over any states that are degenerate with them. Those within 0.3 eV can differ, since a flatter band nearby can outweigh that state.", "The rest of the states lies in shells that aren't named, such as most elements' outer s, or in no orbital, as between the atoms. Most metals' empty p shells aren't projected on, so their neighbours' counts and shares take in part of that weight.", "The remaining notes are on the crystal's structure and ground state.", "The gap in r²SCAN+rVV10 is typically 20 to 30% too narrow, by our tests."], "values": {"filled_shells": {"N 2p": {"electrons_per_atom": 3.5, "centre_eV": -3.98, "lower_mark_eV": -9.0, "upper_mark_eV": -0.9}, "H 1s": {"electrons_per_atom": 0.6, "centre_eV": -5.72, "lower_mark_eV": -9.2, "upper_mark_eV": -2.8}, "Cd 4d": {"electrons_per_atom": 10.0, "centre_eV": -5.95, "lower_mark_eV": -6.8, "upper_mark_eV": -4.0}, "C 2p": {"electrons_per_atom": 2.7, "centre_eV": -4.82, "lower_mark_eV": -9.2, "upper_mark_eV": -1.2}, "O 2p": {"electrons_per_atom": 4.9, "centre_eV": -3.28, "lower_mark_eV": -7.5, "upper_mark_eV": -0.6}}, "shares_within_0.3_eV_of_the_valence_band_top_percent": {"O 2p": 46, "C 2p": 23, "N 2p": 15, "Cd 4d": 7, "H 1s": 3, "the rest": 6}, "shares_within_0.3_eV_of_the_conduction_band_bottom_percent": {"C 2p": 68, "N 2p": 24, "H 1s": 2, "O 2p": 1, "the rest": 6}, "shares_of_the_highest_filled_state_percent": {"O 2p": 40, "C 2p": 24, "N 2p": 19, "Cd 4d": 7, "H 1s": 4, "the rest": 6}, "shares_of_the_lowest_empty_state_percent": {"C 2p": 63, "N 2p": 27, "H 1s": 3, "O 2p": 1, "the rest": 6}}, "structure": {"cell": {"a": 9.311, "b": 8.583, "c": 10.995, "beta": 124.15}, "sites": [["N", "4e", 0.2753, 0.0642, 0.0589], ["H", "4e", 0.023, 0.1495, 0.2214], ["H", "4e", 0.0963, 0.5162, 0.8029], ["H", "4e", 0.1795, 0.0513, 0.6412], ["H", "4e", 0.1687, 0.1709, 0.8582], ["H", "4e", 0.2781, 0.7035, 0.3427], ["H", "4e", 0.2987, 0.0398, 0.5614], ["H", "4e", 0.4015, 0.537, 0.7638], ["H", "4e", 0.4511, 0.2297, 0.415], ["Cd", "2a", 0, 0, 0], ["C", "4e", 0.141, 0.6611, 0.0281], ["C", "4e", 0.2591, 0.5263, 0.1227], ["C", "4e", 0.2885, 0.1477, 0.9632], ["C", "4e", 0.4034, 0.6644, 0.3698], ["C", "4e", 0.4154, 0.5761, 0.2689], ["C", "4e", 0.4197, 0.0305, 0.1899], ["C", "4e", 0.4468, 0.2018, -0.0043], ["O", "4e", 0.1012, 0.0635, 0.2402], ["O", "4e", 0.0961, 0.6698, 0.8966], ["O", "4e", 0.094, 0.7464, 0.5881]], "relaxed_in": "r²SCAN+rVV10", "starting_structure": "a measured one from the Crystallography Open Database"}, "ground_state": {"method": "r²SCAN+rVV10", "program": "our DFT code", "energy_above_hull_meV_per_atom": 144, "magnetic_order": "none"}, "run_times": {"this_property": ["Our DFT code, r²SCAN+rVV10 single point with density of states (78 atoms, 3×3×3 k-mesh, 294-point k-mesh for the density of states): 2.5 min on 16 vCPUs (AMD EPYC)."]}}